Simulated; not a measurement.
{"formula": "Sr3BiP", "space_group": "Pm-3m", "property": "electric field gradients and quadrupole couplings", "method": {"name": "r²SCAN+rVV10", "program": "dft", "known_error": "In our tests on 74 crystals, 83 quadrupole couplings of various elements lay typically 10% from the measured ones, and within 25% four times in five, though small ones can be far off."}, "notes": ["The gradients are for atoms at rest. Vzz is the tensor's principal value of largest size. A coupling is the size of eQVzz/h, for the isotope's tabulated quadrupole moment Q (Stone, IAEA, INDC(NDS)-0833, 2021).", "Spin–orbit coupling is left out, which can move the gradients at and beside Bi. In our tests it moved some heavy elements' by next to nothing, and Bi's in Bi₂Se₃ by over half.", "The remaining notes are on the crystal's structure and ground state.", "Without spin–orbit coupling, the gap in r²SCAN+rVV10 of a compound of Pb, Bi or Po can be far wider than the real one, as it is in PbTe and Bi₂Te₃.", "With spin–orbit coupling a gap in r²SCAN+rVV10 is usually too narrow, so it needn't be nearer the real one than the gap without."], "caution": "The crystal's structure or ground state is in some doubt; see the notes after the results.", "structure": {"cell": {"a": 5.73}, "sites": [["Sr", "3c", 0, 0.5, 0.5], ["Bi", "1a", 0, 0, 0], ["P", "1b", 0.5, 0.5, 0.5]], "relaxed_in": "r²SCAN+rVV10", "starting_structure": "a calculated one from the Materials Project"}, "values": {"sites": {"Sr": {"Vzz_1e21_V_per_m2": -17.9, "asymmetry": 0.0, "Vzz_axis": "along ⟨100⟩ (towards a neighbouring P)", "isotope": "87Sr", "quadrupole_coupling_size_MHz": 132, "highest_NQR_line_MHz": 22.0}, "Bi": {"Vzz_1e21_V_per_m2": 0.0}, "P": {"Vzz_1e21_V_per_m2": 0.0}}}, "ground_state": {"method": "r²SCAN+rVV10", "program": "dft", "energy_above_hull_meV_per_atom": 116, "magnetic_order": "none"}, "notes_on_the_results": {"notes": ["Among the atoms of Sr, Vzz lies along 3 different directions.", "The remaining notes are on the crystal's structure and ground state.", "The crystal lies 116 meV per atom above another structure of this formula, one built by analogy with a form of Ca₃BiP, in space group Pnma."]}, "run_times": {"this_property": ["r²SCAN+rVV10 single point with electric field gradients (5 atoms, 256 k-points): 9 s on 4 vCPUs (AMD EPYC)."]}}